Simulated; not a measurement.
{"what": "The passage of one Pd atom through monolayer 1T-PtS₂ with no defect.", "series": ["Metals through monolayer 1T-PtS₂ with no defect (the metal changes)", "Pd through openings in monolayer 1T-PtS₂ (the opening changes)", "Pd through sheets with no defect (the sheet changes)"], "method": "Plane-wave PAW DFT in our DFT code, with a smooth cutoff about 570 eV, Gaussian smearing of 0.01 eV, a dipole correction and a search for lower electronic states at each minimum and top. Structures, and every value that names no other method, are from r²SCAN+rVV10 on Γ alone, at its own lattice constant. The values of HSE06+rVV10, rev-vdW-DF2, RPBE are single points at those structures, and not their own minima or saddles. HSE06's rVV10 has our DFT code's own fitted damping. RPBE has no dispersion. Each value under energies includes the change that r²SCAN+rVV10 gave on a Γ-centred 3×3 k-mesh. The periodic cell is neutral, with one guest, and the sheet free-standing, with no substrate, metal film or field. Energies are static, with no zero-point or thermal terms, and with collinear spin and no spin–orbit coupling.", "search": "The learned potential PET-MAD-S 1.6 proposed the structures: it dropped the atom on up to ten spots of each face (or of one, where they're alike) and put it at 16 random places in the sheet, all within 2.4 Å of the cell's middle, and relaxed 5 ways through, of which 2 had their minima relaxed in DFT. The minima and tops given here were then relaxed in r²SCAN+rVV10, with every atom free and the cell fixed, the tops by a climbing elastic band. The atom was also dropped on any of the usual sites that those lacked in r²SCAN+rVV10 itself. The path is the lowest over all those hops, which may be joined through copies by symmetry. Hops that looked far lower than the highest weren't climbed. No path was tried on which the atom stays behind in place of one of the sheet's, so a lower route may exist. The landings and the path were chosen on the coarser k-mesh. In choosing the deepest minimum, one more within 0.15 eV of the lowest was also compared on the finer one.", "lab_check": "The barriers are unchecked, as we found no measured one for a metal's passage through a known opening. Against related measurements, mostly on supported sheets or bulk crystals, r²SCAN+rVV10 missed two of our marks. Taking a top under the free atom's energy plus 0.3 eV as passable, it gave 4 of 5 reported outcomes (3 of them inferred with DFT's help), but not the only one that was blocked, Au at bilayer silica. For K on graphene it gave a binding 46% (0.46 eV) stronger, and a height just over 7% lower, than those on graphite, against marks of 25% and 7%. It met our marks on 6 bond lengths in graphene's holes (1.2% off on average; 4 are EXAFS fits of N-doped carbon powders) and on adatoms' sites and magnetism (5 of 6 right, but not Co's site).", "known_errors": "The search can miss a lower path or minimum. A second one, with other random starts and twice the effort, moved 5 of 58 random cases' barriers by over 0.1 eV: one down by 0.4 eV (53%), and four up by 8 to 14%. Another learned potential led DFT to a barrier over 0.1 eV lower in 2 of 27 (by 4 to 5%), and to such a deeper minimum in 1 of 28 (by 7% of its binding). Cells about twice as large moved 10 barriers by 0.05 eV on average (1.5% of their mean, but 45% of the smallest), and their binding energies by up to 7%, though the cases that depend most on the k-mesh weren't among them. In 4 cases VASP, on the same structures, differed by up to 0.02 eV in the barrier (at most 8%) and up to 0.13 eV in the binding energy (29% of that one).", "definitions": "A minimum counts if the guest has pulled none of the sheet's atoms from its place, or else only where no other was found. A landing is the lowest such one that an atom dropped from that side relaxed into, which can lie within the sheet, or at which the proposed paths stopped at over 1.8 Å from the middle on that side, if the way from there has the same top. A barrier is the path's top over that landing, so it leaves out the energy to get away again afterwards. The binding energy is the free atom's and the empty sheet's, less that of the deepest minimum that counts, which needn't lie on the path. A height is over the sheet's middle plane, as that lies about the atom. The solid metal is fcc Pd.", "empty_sheet": {"cell": "Pt16S32", "unstrained_lattice_constant_A": 3.524, "faces_are_alike": true, "widest_straight_channel_radius_to_the_nuclei_A": 1.16, "cell_moment_muB": {"r²SCAN+rVV10": 0.0, "HSE06+rVV10": 0.0, "rev-vdW-DF2": 0.0, "RPBE": 0.0}, "highest_filled_and_lowest_empty_level_from_the_upper_vacuum_eV": {"r²SCAN+rVV10": [-6.82, -4.58], "HSE06+rVV10": [-7.11, -4.36]}}, "free_atom_moment_muB": {"r²SCAN+rVV10": 0.0, "HSE06+rVV10": 0.0, "rev-vdW-DF2": 0.0, "RPBE": 0.0}, "energies": {"barrier_from_above_eV": {"r²SCAN+rVV10": 3.52, "HSE06+rVV10": 3.75, "rev-vdW-DF2": 3.4, "RPBE": 3.71}, "binding_energy_eV": {"r²SCAN+rVV10": 2.71, "HSE06+rVV10": 2.12, "rev-vdW-DF2": 2.44, "RPBE": 1.7}, "top_over_the_free_atom_eV": {"r²SCAN+rVV10": 0.81, "HSE06+rVV10": 1.63, "rev-vdW-DF2": 0.96, "RPBE": 2.01}, "deepest_minimum_over_the_solid_metal_eV": {"r²SCAN+rVV10": 1.73}, "top_over_the_solid_metal_eV": {"r²SCAN+rVV10": 5.25}}, "agreement": {"barrier_from_above": "The 4 functionals span 0.35 eV (10% of r²SCAN+rVV10's value), and agree on the sign.", "binding_energy": "The 4 functionals span 1.01 eV (37% of r²SCAN+rVV10's value), and agree on the sign.", "top_over_the_free_atom": "The 4 functionals span 1.20 eV (148% of r²SCAN+rVV10's value), and agree on the sign."}, "rates": {"about": "log₁₀ of the passages a second of an atom at the upper landing, by Arrhenius's law with an assumed, and not calculated, attempt frequency of 10¹³ per second. It leaves out getting away on the far side, and the atom's leaving by easier ways.", "at_100_C": {"r²SCAN+rVV10": -34.5, "HSE06+rVV10": -37.6, "rev-vdW-DF2": -32.9, "RPBE": -37.1, "spread_in_decades": 4.7}, "at_400_C": {"r²SCAN+rVV10": -13.4, "HSE06+rVV10": -15.1, "rev-vdW-DF2": -12.5, "RPBE": -14.8, "spread_in_decades": 2.6}}, "landing_from_above": {"height_A": 2.72, "nearest_neighbours_A": {"S": [2.43, 2.43, 2.44], "Pt": [2.78]}, "guest_hirshfeld_moment_muB": 0.0, "guest_bader_charge_e": 0.26, "largest_move_of_a_sheet_atom_A": 0.14, "cell_moment_muB": {"r²SCAN+rVV10": 0.0, "HSE06+rVV10": 0.0, "rev-vdW-DF2": 0.0, "RPBE": 0.0}, "highest_filled_and_lowest_empty_level_from_the_upper_vacuum_eV": {"r²SCAN+rVV10": [-5.69, -4.6], "HSE06+rVV10": [-6.05, -4.43]}}, "top_of_the_path": {"height_A": 0.18, "nearest_neighbours_A": {"S": [2.29, 2.35], "Pt": [2.38, 2.43, 2.7]}, "guest_hirshfeld_moment_muB": 0.0, "guest_bader_charge_e": 0.3, "sheet_bonds_opened": ["Pt–S from 2.39 to 4.45 Å", "Pt–S from 2.39 to 3.49 Å"], "largest_move_of_a_sheet_atom_A": 1.15, "cell_moment_muB": {"r²SCAN+rVV10": 0.0, "HSE06+rVV10": 0.0, "rev-vdW-DF2": 0.0, "RPBE": 0.0}, "highest_filled_and_lowest_empty_level_from_the_upper_vacuum_eV": {"r²SCAN+rVV10": [-5.95, -5.51], "HSE06+rVV10": [-6.33, -5.41]}, "energy_of_bending_the_sheet_alone_eV": 5.26}, "path": {"about": "From above to below, in r²SCAN+rVV10, without the finer mesh. Energies count from the landing from above, and the images' include the smearing's entropy.", "steps": [{"minimum_eV": 0.0, "height_A": 2.72, "nearest_neighbours_A": {"S": [2.43, 2.43, 2.44], "Pt": [2.78]}}, {"hop": "climbed", "top_eV": 3.28, "images_height_A": [2.72, 2.72, 2.27, 1.5, 0.18, -1.26, -2.18, -2.72, -2.72], "images_eV": [0.0, 0.08, 0.16, 1.53, 3.28, 2.09, 0.27, 0.08, 0.0], "images_cell_moment_muB": [0, 0, 0, 0, 0, 0, 0, 0, 0]}, {"minimum_eV": 0.0, "height_A": -2.72, "nearest_neighbours_A": {"S": [2.43, 2.43, 2.44], "Pt": [2.78]}}], "higher_paths_tops_eV": [3.59]}, "structures": {"about": "Cartesian positions in Å, from r²SCAN+rVV10, of the guest and of 24 of the sheet's atoms about its way.", "cell": [[14.094, 0.0, 0.0], [-7.047, 12.206, 0.0], [0.0, 0.0, 16.0]], "empty": ["Pt -0.88 1.53 0.00", "S 0.88 0.51 1.25", "S -0.88 -0.51 -1.25", "Pt -2.64 4.58 0.00", "S -0.88 3.56 1.25", "S -2.64 2.54 -1.25", "Pt 0.88 -1.53 0.00", "S 2.64 -2.54 1.25", "S 0.88 -3.56 -1.25", "Pt 2.64 1.53 0.00", "S 4.40 0.51 1.25", "S 2.64 -0.51 -1.25", "Pt 0.88 4.58 0.00", "S 2.64 3.56 1.25", "S 0.88 2.54 -1.25", "Pt 4.40 -1.53 0.00", "S 4.40 2.54 -1.25", "Pt -4.40 1.53 0.00", "S -2.64 0.51 1.25", "S -4.40 -0.51 -1.25", "Pt -0.88 -4.58 0.00", "Pt -2.64 -1.53 0.00", "S -0.88 -2.54 1.25", "S -2.64 -3.56 -1.25"], "landing_from_above": ["Pd -0.88 1.52 2.64", "Pt -0.88 1.53 -0.14", "S 0.84 0.53 1.25", "S -0.88 -0.55 -1.29", "Pt -2.65 4.57 0.00", "S -0.88 3.52 1.25", "S -2.68 2.56 -1.29", "Pt 0.87 -1.53 0.00", "S 2.64 -2.54 1.26", "S 0.88 -3.56 -1.24", "Pt 2.64 1.53 0.00", "S 4.40 0.51 1.26", "S 2.64 -0.50 -1.23", "Pt 0.89 4.57 0.00", "S 2.64 3.56 1.26", "S 0.92 2.56 -1.29", "Pt 4.40 -1.52 0.01", "S 4.41 2.54 -1.24", "Pt -4.41 1.53 0.00", "S -2.61 0.53 1.25", "S -4.40 -0.50 -1.23", "Pt -0.88 -4.58 0.00", "Pt -2.64 -1.53 0.00", "S -0.88 -2.54 1.26", "S -2.64 -3.56 -1.24"], "top_of_the_path": ["Pd 0.24 0.40 0.21", "Pt -1.30 1.89 -0.82", "S 1.56 0.07 2.06", "S -1.05 -0.33 -1.61", "Pt -2.78 4.66 -0.20", "S -1.01 3.50 0.91", "S -3.17 2.87 -1.69", "Pt 1.19 -1.81 0.62", "S 3.03 -2.84 1.62", "S 0.93 -3.47 -1.01", "Pt 2.75 1.41 0.32", "S 4.56 0.45 1.47", "S 2.72 -0.65 -0.84", "Pt 0.86 4.55 -0.10", "S 2.57 3.58 1.30", "S 0.88 2.54 -1.39", "Pt 4.56 -1.62 0.25", "S 4.28 2.49 -1.14", "Pt -4.57 1.62 -0.24", "S -2.66 0.71 0.84", "S -4.48 -0.48 -1.41", "Pt -0.90 -4.55 0.07", "Pt -2.62 -1.43 -0.17", "S -0.96 -2.52 1.34", "S -2.60 -3.55 -1.26"]}, "run_times": ["relaxation with r²SCAN+rVV10 in our DFT code (3 atoms): 8 s on 8 vCPUs (AMD EPYC).", "starting structures, relaxed by the learned potential PET-MAD-S 1.6 (48 atoms): 29 s on 4 vCPUs (AMD EPYC).", "r²SCAN+rVV10 relaxations in our DFT code, with searches for lower electronic states, 9 runs (48 to 49 atoms): 41 to 732 s each on 16 vCPUs (AMD EPYC).", "a search for resting places and paths, by the learned potential PET-MAD-S 1.6 (49 atoms): 865 s on 8 vCPUs (AMD EPYC).", "r²SCAN+rVV10 climbing elastic band in our DFT code, with a search for lower electronic states at its top, 3 runs (49 atoms): 352 to 769 s each on 16 vCPUs (AMD EPYC).", "single points in our DFT code, with searches for lower electronic states, by r²SCAN+rVV10, rev-vdW-DF2, RPBE, 5 runs (1 to 49 atoms): 194 to 715 s each on 16 vCPUs (AMD EPYC, AMD EPYC 9755).", "HSE06+rVV10 single point in our DFT code, started from r²SCAN+rVV10's, with searches for lower electronic states, 3 runs (1 to 49 atoms): 27 to 52 s each on one H200.", "single points in our DFT code, with searches for lower electronic states, by r²SCAN+rVV10 (48 atoms): 123 s on 16 vCPUs (AMD EPYC).", "HSE06+rVV10 single point in our DFT code, started from r²SCAN+rVV10's, with searches for lower electronic states (48 atoms): 26 s on one H100.", "r²SCAN+rVV10 relaxation of the solid metal in our DFT code (1 atoms): 14 s on 8 vCPUs (AMD EPYC)."]}